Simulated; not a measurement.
{"formula": "CuInO2", "space_group": "I-42d", "property": "relaxed structure and formation energy", "method": {"name": "r²SCAN", "program": "dft", "known_error": "On oxides and halides in our tests, it missed measured formation enthalpies by 0.07 eV per atom and volumes by 1% on average. Its competing phases and elements may have used any of our builds. Put on one zero, their energies agreed within 0.13 meV per atom in nine of ten, but about one magnetic run in fifty ended in another state."}, "notes": ["A learned potential took the relaxation's first steps, and DFT finished it. No distortion of lower symmetry was looked for, except any that an order of spins or orbitals brings, so the crystal may be unstable against one.", "The hull is built from a list of measured and predicted phases of these elements, in the same method. Most of those were relaxed by a learned potential and then loosely by DFT, which in a few left the potential's cell as it was.", "In our tests the cohesive energies of 22 transition metals missed by 0.4 eV per atom on average, and a compound carries its elements' errors in proportion.", "The formation energy is relative to fcc Cu, tetragonal In and O₂ molecules.", "r²SCAN binds monovalent Cu in oxides too weakly against divalent Cu and the metal, by about 0.1 eV for each Cu atom in our test against measurement. So it makes Cu₂O unstable against CuO and Cu, though the real one is stable.", "r²SCAN puts Cu's and Ag's filled d levels too high, so such a compound's gap is typically 0.8 to 1.5 eV too narrow, and can close."], "caution": "Some of these results are doubtful; see the notes after them.", "values": {"formation_energy_eV_per_atom": -1.043, "energy_above_hull_meV_per_atom": 306, "cohesive_energy_eV_per_atom": 4.04, "band_gap_eV": 0.0, "states_at_fermi_level_per_eV_per_atom": 0.4, "unenhanced_sommerfeld_coefficient_mJ_per_K2_per_mol_of_atoms": 0.95, "density_g_per_cm3": 6.32, "volume_Å3_per_atom": 13.83, "magnetic_order": "none", "dimensions_of_bonding": 3, "is_polar": false, "nearest_neighbours_Å": {"Cu–O": 2.08, "In–O": 2.08}, "neighbours": {"Cu": "4 O at 2.08 Å [CuO₄ tetrahedron]", "In": "4 O at 2.08 Å [InO₄ tetrahedron]", "O": "2 Cu at 2.08 Å and 2 In at 2.08 Å"}, "shortest_distances_of_other_pairs_Å": {"Cu–In": 3.33, "Cu–Cu": 3.43, "In–In": 3.43}, "lowest_mixture_of_other_formulas": [{"formula": "In2O3", "space_group": "Ia-3", "share_of_atoms": 0.625, "formation_energy_eV_per_atom": -1.851, "structure_is_from": "the Materials Project"}, {"formula": "CuO", "space_group": "C2/c", "share_of_atoms": 0.25, "formation_energy_eV_per_atom": -0.771, "structure_is_from": "the Materials Project"}, {"formula": "Cu", "share_of_atoms": 0.125}], "energy_above_that_mixture_meV_per_atom": 306}, "measured": ["Measured on InCuO2 (R-3m): volume 13.60 Å³/atom (diffraction)."], "structure": {"cell": {"a": 4.706, "c": 9.99}, "sites": [["Cu", "4a", 0, 0, 0], ["In", "4b", 0, 0, 0.5], ["O", "8d", 0.2483, 0.25, 0.125]], "relaxed_in": "r²SCAN", "before_relaxation": {"source": "a calculated one from the Alexandria database", "space_group": "I-42d", "cell": {"a": 4.801, "c": 9.97}, "sites": [["Cu", "4a", 0, 0, 0], ["In", "4b", 0, 0, 0.5], ["O", "8d", 0.2456, 0.25, 0.125]]}}, "notes_on_the_results": {"notes": ["The states at the Fermi level are averaged over about 0.1 eV. Its bands overlap so little that this average may be what gives it most of them, so they and the Sommerfeld coefficient are only rough.", "Through its 4 O, Cu shares corners with 4 Cu (Cu–O–Cu 111°) and 8 In. Through its 4 O, In shares corners with 8 Cu and 4 In (In–O–In 111°).", "Another structure of this formula, a measured one (COD 1521924) in space group R-3m, lies 285 meV per atom below the crystal. That structure has a formation energy of −1.329 eV per atom and 13.7 Å³ per atom, and is listed with 4 atoms in its primitive cell. On its own mesh of k-points, that structure's gap is 0.7 eV in r²SCAN (a full calculation, which looks between those k-points, may find it up to 1 eV narrower, or closed).", "No lower state came from starting with parallel or opposed spins.", "Any gap is under 0.05 eV, as the valence and conduction bands touch or nearly do. They are at most 0.01 eV apart."]}, "run_times": {"relaxation_and_ground_state": ["The learned potential PET-MAD, first guess at the structure, which DFT may not use (8 atoms): 12 s on 4 vCPUs (Intel Xeon).", "r²SCAN single point, 9 runs: from 4 s (8 atoms, 144 k-points, light settings) to 17 s (16 atoms, 72 k-points, spin-polarised, light settings) on 4 vCPUs (Intel Xeon), summing to 96 s.", "r²SCAN single point, 2 runs (16 atoms, 108 k-points, spin-polarised, light settings): 16 s each on 16 vCPUs (Intel Xeon).", "r²SCAN relaxation (8 atoms, 400 k-points, 6 steps): 29 s on 4 vCPUs (Intel Xeon).", "r²SCAN single point with band energies (8 atoms, 400 k-points, bands at 201 k-points): 32 s on 4 vCPUs (Intel Xeon).", "Together these used 20 vCPU-minutes."]}}